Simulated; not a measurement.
{"material": "NiAl(110) on Al₂O₃(01−12) (corundum structure)", "family": "metal films on oxides and halides", "design": {"metal": "NiAl(110)", "substrate": "Al2O3(01-12)"}, "interface": "NiAl(110) on Al₂O₃(01−12) (corundum structure)", "metal_structure": "caesium chloride", "model": "A clean film on a clean face, at 0 K. It is strained to a common cell with at least six of its atoms to a layer, and never to a smaller one or a multiple of that, even where the two lattices match, so it usually meets the face at many different sites. The work of adhesion is the work to part them, or twice the metal's surface energy if that is less. The contact angle follows from it by the Young–Dupré equation.", "method": "r²SCAN+rVV10 with PAW at 450 eV, in the DFT code. The learned potential PET-MAD searched for the face's reconstruction and the film's placing, and DFT relaxed the lowest that it found, with the ceramic's lower half held and the film's outer layers rigid. There is no dipole correction. Each material's crystal and surface energy, and an insulator's band edges, were calculated once beforehand, and aren't among this design's timed runs.", "check_against_measurements": {"summary": "The work of adhesion was compared with published wetting, mostly read at second hand (Harding 1970, Ogino 1973, Li 1992, Gladkikh 2015, and others). Nearly all is of liquid drops, whose works were divided by 0.78, the median ratio of the liquids' measured tensions to the calculated surface energies. On 46 pairs, changes were 0.73 J/m² off, against 0.84 for predicting none, but changes of substrate alone were no better than predicting none, and Fe, Co and Ni on silica came out about 1 J/m² too low. So the least change is supported only for a change of metal. A single contact angle, fitted to all pairs, does better, at 0.60. Pairs that reacted in the laboratory were left out, though some are allowed here, such as Ti on MgO. The angle was not scored, and the height and the barrier are unchecked. Three pairs that were found later, on Y₂O₃ and BaTiO₃, were missed by 0.4 to 0.6 J/m², and leave those figures nearly as they are. Only 16 of the listed crystals were compared, so the rest are unchecked, as are films of Sb, Bi and compounds.", "properties": {"work of adhesion": {"bar": "missed, with an error in a change of 0.73 J/m² where at most 0.45 was allowed, and 73% of signs right where 80% were needed", "least_change_taken_as_resolved": "0.8 J/m²"}}, "failed": {"a work of adhesion's change between two substrates": "an error in a change of 0.68 J/m², against a bar of 0.45 and 0.60 for predicting no change"}}, "known_limit": "The work to part is the strained film's, while the metal's surface energy is the unstrained one. The contact angle, the cap on the work of adhesion and any interface energy therefore mix the two, and may be biased where the strain changes the film's area by over 5%, as it does in this cell. The size of that bias wasn't calculated.", "warnings": ["The film is perfectly ordered, and none of its elements is let gather at a face. Its contact angle is only formal."], "work_of_adhesion_J_per_m2": 1.2, "work_to_part_J_per_m2": 1.2, "work_to_part_before_sides_relax_J_per_m2": 1.88, "work_to_part_by_PET_MAD_J_per_m2": 0.79, "given_back_as_sides_relax_J_per_m2": {"film": 0.21, "ceramic": 0.47}, "contact_angle_degrees": 113, "metal_surface_energy_J_per_m2": 2.0, "ceramic_surface_energy_mean_of_both_faces_J_per_m2": 2.17, "first_layer_above_highest_ceramic_atom_angstrom": 1.99, "first_layer_to_nearest_ceramic_atom": {"Al–O": {"least_angstrom": 1.88, "mean_angstrom": 2.44, "film_atoms": 6, "film_atoms_near_the_least": 3, "near_means_within_angstrom": 0.35}, "Al–Al": {"least_angstrom": 2.69, "mean_angstrom": 2.83, "film_atoms": 6, "film_atoms_near_the_least": 6, "near_means_within_angstrom": 0.35}, "Ni–O": {"least_angstrom": 2.08, "mean_angstrom": 2.66, "film_atoms": 6, "film_atoms_near_the_least": 3, "near_means_within_angstrom": 0.35}, "Ni–Al": {"least_angstrom": 2.6, "mean_angstrom": 2.75, "film_atoms": 6, "film_atoms_near_the_least": 6, "near_means_within_angstrom": 0.35}}, "in_the_top_angstrom_of_a_cell_of_the_bare_face": "4 O and 2 Al", "area_angstrom2": 73.0, "film_principal_strains": [0.0347, 0.0185], "angle_as_laid_between_film_shortest_in_plane_bond_and_face_shortest_repeat_degrees": 19.8, "k_mesh": [5, 2, 1], "electron_barrier_with_HSE06_edges_eV": 3.94, "ceramic_HSE06_gap_on_its_mesh_eV": 8.16, "barrier_range_over_the_middle_atoms_eV": 0.27, "barrier_definition": "The bulk's HSE06 conduction edge, lined up on the electrostatic potential at the slab's middle atoms, less the slab's r²SCAN+rVV10 Fermi level. The range is the span of those atoms' line-ups. That span is between single sites of a thin, relaxed slab, and isn't the mean's error. In 173 test designs the innermost atoms alone moved the mean by at most about 0.25 eV.", "bulk_HSE06_and_r2SCAN_edges_seconds_on_16_CPUs": 27, "crystals": ["NiAl is indexed in Pm-3m, with a = 2.857 Å, as DFT relaxed it. It started from the Crystallography Open Database's entry 9008802, which PET-MAD relaxed first."], "structure_relaxed_by_PET_MAD": {"cell_angstrom": [[0.0, 5.12, 0.0], [-14.256, 0.0, 0.0], [0.0, 0.0, 28.092]], "elements": ["O", "O", "O", "O", "O", "O", "Al", "Al", "Al", "Al", "Al", "Al", "O", "O", "O", "O", "O", "O", "Al", "Al", "Al", "Al", "Al", "Al", "O", "O", "O", "O", "O", "O", "O", "O", "O", "O", "O", "O", "Al", "Al", "Al", "Al", "Al", "Al", "O", "O", "O", "O", "O", "O", "Al", "Al", "Al", "Al", "Al", "Al", "O", "O", "O", "O", "O", "O", "O", "O", "O", "O", "O", "O", "Al", "Al", "Al", "Al", "Al", "Al", "O", "O", "O", "O", "O", "O", "Al", "Al", "Al", "Al", "Al", "Al", "O", "O", "O", "O", "O", "O", "Al", "Al", "Al", "Al", "Al", "Al", "Ni", "Ni", "Ni", "Ni", "Ni", "Ni", "Al", "Al", "Al", "Al", "Al", "Al", "Ni", "Ni", "Ni", "Ni", "Ni", "Ni", "Al", "Al", "Al", "Al", "Al", "Al", "Ni", "Ni", "Ni", "Ni", "Ni", "Ni", "Al", "Al", "Al", "Al", "Al", "Al", "Ni", "Ni", "Ni", "Ni", "Ni", "Ni"], "positions_angstrom": [[-7.894, 4.013, 5.5], [-3.142, 4.013, 5.5], [-12.646, 4.013, 5.5], [-8.739, 1.453, 5.5], [-3.987, 1.453, 5.5], [-13.491, 1.453, 5.5], [-7.263, 0.559, 5.905], [-2.511, 0.559, 5.905], [-12.015, 0.559, 5.905], [-9.37, 3.12, 5.905], [-4.618, 3.12, 5.905], [-14.122, 3.12, 5.905], [-5.682, 4.595, 6.42], [-0.93, 4.595, 6.42], [-10.434, 4.595, 6.42], [-6.199, 2.035, 6.42], [-1.447, 2.035, 6.42], [-10.951, 2.035, 6.42], [-7.113, 3.477, 7.186], [-2.361, 3.477, 7.186], [-11.865, 3.477, 7.186], [-9.52, 0.916, 7.186], [-4.768, 0.916, 7.186], [-0.016, 0.916, 7.186], [-7.862, 0.176, 7.635], [-3.11, 0.176, 7.635], [-12.614, 0.176, 7.635], [-8.772, 2.736, 7.635], [-4.019, 2.736, 7.635], [-13.524, 2.736, 7.635], [-5.49, 1.002, 8.912], [-0.738, 1.002, 8.912], [-10.242, 1.002, 8.912], [-6.391, 3.562, 8.912], [-1.639, 3.562, 8.912], [-11.143, 3.562, 8.912], [-9.502, 2.791, 9.304], [-4.75, 2.791, 9.304], [-14.254, 2.791, 9.304], [-7.13, 0.23, 9.304], [-2.378, 0.23, 9.304], [-11.882, 0.23, 9.304], [-8.048, 1.672, 9.998], [-3.296, 1.672, 9.998], [-12.8, 1.672, 9.998], [-8.584, 4.233, 9.998], [-3.832, 4.233, 9.998], [-13.336, 4.233, 9.998], [-9.505, 0.564, 10.708], [-4.756, 0.546, 10.671], [-14.25, 0.557, 10.7], [-7.139, 3.12, 10.688], [-2.365, 3.107, 10.679], [-11.881, 3.121, 10.709], [-5.494, 2.342, 11.05], [-0.721, 2.348, 11.076], [-10.238, 2.352, 11.097], [-6.399, 4.909, 11.071], [-1.645, 4.899, 11.07], [-11.143, 4.916, 11.092], [-7.847, 3.199, 12.396], [-3.11, 3.148, 12.368], [-12.579, 3.219, 12.426], [-8.792, 0.652, 12.429], [-4.029, 0.627, 12.378], [-13.528, 0.632, 12.402], [-7.154, 4.996, 12.768], [-2.389, 4.973, 12.762], [-11.891, 4.998, 12.803], [-9.495, 2.451, 12.808], [-4.75, 2.396, 12.717], [0.045, 2.45, 12.782], [-5.654, 3.825, 13.489], [-0.945, 3.86, 13.514], [-10.452, 3.879, 13.584], [-6.158, 1.29, 13.503], [-1.465, 1.294, 13.498], [-10.937, 1.3, 13.622], [-7.059, 2.789, 14.195], [-2.403, 2.763, 14.13], [-11.9, 2.784, 14.311], [-9.458, 0.206, 14.252], [-4.729, 0.164, 14.147], [-14.312, 0.269, 14.211], [-7.835, 4.522, 14.513], [-3.195, 4.398, 14.454], [-12.759, 4.487, 14.605], [-8.686, 2.015, 14.544], [-3.904, 1.802, 14.599], [-13.485, 1.928, 14.49], [-6.123, 4.531, 16.614], [-3.68, 6.586, 16.435], [-8.583, 7.644, 16.388], [-13.116, 4.503, 16.481], [-10.844, 6.152, 16.696], [-15.517, 8.063, 16.704], [-6.183, 7.122, 16.705], [-3.594, 4.107, 16.522], [-8.602, 5.069, 16.667], [-13.181, 7.086, 16.603], [-10.809, 3.542, 16.734], [-15.471, 5.511, 16.686], [-7.295, 6.167, 18.561], [-4.851, 8.066, 18.518], [-9.662, 4.493, 18.646], [-14.368, 6.29, 18.6], [-12.034, 7.9, 18.599], [-16.75, 4.593, 18.588], [-4.835, 5.528, 18.496], [-16.77, 7.132, 18.589], [-7.311, 3.615, 18.548], [-12.049, 5.336, 18.584], [-9.62, 7.061, 18.614], [-14.355, 3.727, 18.612], [-6.075, 4.541, 20.571], [-3.699, 6.248, 20.571], [-8.451, 7.955, 20.571], [-13.203, 4.541, 20.571], [-10.827, 6.248, 20.571], [-15.579, 7.955, 20.571], [-6.075, 7.102, 20.571], [-3.699, 3.688, 20.571], [-8.451, 5.395, 20.571], [-13.203, 7.102, 20.571], [-10.827, 3.688, 20.571], [-15.579, 5.395, 20.571], [-7.263, 6.248, 22.592], [-4.887, 7.955, 22.592], [-9.639, 4.541, 22.592], [-14.391, 6.248, 22.592], [-12.015, 7.955, 22.592], [-16.767, 4.541, 22.592], [-4.887, 5.395, 22.592], [-16.767, 7.102, 22.592], [-7.263, 3.688, 22.592], [-12.015, 5.395, 22.592], [-9.639, 7.102, 22.592], [-14.391, 3.688, 22.592]]}, "structure_relaxed_by_DFT": {"cell_angstrom": [[0.0, 5.12, 0.0], [-14.256, 0.0, 0.0], [0.0, 0.0, 28.092]], "elements": ["O", "O", "O", "O", "O", "O", "Al", "Al", "Al", "Al", "Al", "Al", "O", "O", "O", "O", "O", "O", "Al", "Al", "Al", "Al", "Al", "Al", "O", "O", "O", "O", "O", "O", "O", "O", "O", "O", "O", "O", "Al", "Al", "Al", "Al", "Al", "Al", "O", "O", "O", "O", "O", "O", "Al", "Al", "Al", "Al", "Al", "Al", "O", "O", "O", "O", "O", "O", "O", "O", "O", "O", "O", "O", "Al", "Al", "Al", "Al", "Al", "Al", "O", "O", "O", "O", "O", "O", "Al", "Al", "Al", "Al", "Al", "Al", "O", "O", "O", "O", "O", "O", "Al", "Al", "Al", "Al", "Al", "Al", "Ni", "Ni", "Ni", "Ni", "Ni", "Ni", "Al", "Al", "Al", "Al", "Al", "Al", "Ni", "Ni", "Ni", "Ni", "Ni", "Ni", "Al", "Al", "Al", "Al", "Al", "Al", "Ni", "Ni", "Ni", "Ni", "Ni", "Ni", "Al", "Al", "Al", "Al", "Al", "Al", "Ni", "Ni", "Ni", "Ni", "Ni", "Ni"], "positions_angstrom": [[-7.894, 4.013, 5.5], [-3.142, 4.013, 5.5], [-12.646, 4.013, 5.5], [-8.739, 1.453, 5.5], [-3.987, 1.453, 5.5], [-13.491, 1.453, 5.5], [-7.263, 0.559, 5.905], [-2.511, 0.559, 5.905], [-12.015, 0.559, 5.905], [-9.37, 3.12, 5.905], [-4.618, 3.12, 5.905], [-14.122, 3.12, 5.905], [-5.682, 4.595, 6.42], [-0.93, 4.595, 6.42], [-10.434, 4.595, 6.42], [-6.199, 2.035, 6.42], [-1.447, 2.035, 6.42], [-10.951, 2.035, 6.42], [-7.113, 3.477, 7.186], [-2.361, 3.477, 7.186], [-11.865, 3.477, 7.186], [-9.52, 0.916, 7.186], [-4.768, 0.916, 7.186], [-0.016, 0.916, 7.186], [-7.862, 0.176, 7.635], [-3.11, 0.176, 7.635], [-12.614, 0.176, 7.635], [-8.772, 2.736, 7.635], [-4.019, 2.736, 7.635], [-13.524, 2.736, 7.635], [-5.49, 1.002, 8.912], [-0.738, 1.002, 8.912], [-10.242, 1.002, 8.912], [-6.391, 3.562, 8.912], [-1.639, 3.562, 8.912], [-11.143, 3.562, 8.912], [-9.502, 2.791, 9.304], [-4.75, 2.791, 9.304], [-14.254, 2.791, 9.304], [-7.13, 0.23, 9.304], [-2.378, 0.23, 9.304], [-11.882, 0.23, 9.304], [-8.048, 1.672, 9.998], [-3.296, 1.672, 9.998], [-12.8, 1.672, 9.998], [-8.584, 4.233, 9.998], [-3.832, 4.233, 9.998], [-13.336, 4.233, 9.998], [-9.506, 0.561, 10.709], [-4.757, 0.546, 10.671], [-14.249, 0.556, 10.701], [-7.136, 3.115, 10.69], [-2.365, 3.106, 10.679], [-11.88, 3.121, 10.71], [-5.488, 2.338, 11.048], [-0.721, 2.347, 11.068], [-10.237, 2.349, 11.087], [-6.4, 4.905, 11.063], [-1.643, 4.899, 11.058], [-11.144, 4.913, 11.083], [-7.847, 3.19, 12.384], [-3.104, 3.154, 12.364], [-12.582, 3.218, 12.414], [-8.792, 0.649, 12.418], [-4.022, 0.619, 12.363], [-13.525, 0.633, 12.394], [-7.158, 4.986, 12.761], [-2.38, 4.971, 12.752], [-11.889, 4.991, 12.8], [-9.496, 2.442, 12.801], [-4.739, 2.395, 12.723], [0.046, 2.449, 12.773], [-5.651, 3.825, 13.467], [-0.944, 3.868, 13.489], [-10.45, 3.874, 13.564], [-6.161, 1.286, 13.479], [-1.463, 1.296, 13.476], [-10.937, 1.297, 13.595], [-7.061, 2.784, 14.177], [-2.394, 2.769, 14.119], [-11.898, 2.781, 14.29], [-9.45, 0.201, 14.24], [-4.723, 0.166, 14.099], [-14.303, 0.277, 14.188], [-7.83, 4.518, 14.486], [-3.197, 4.412, 14.453], [-12.752, 4.497, 14.593], [-8.689, 2.013, 14.54], [-3.924, 1.825, 14.554], [-13.489, 1.942, 14.477], [-6.146, 4.554, 16.594], [-3.723, 6.696, 16.404], [-8.595, 7.643, 16.375], [-13.124, 4.501, 16.458], [-10.85, 6.154, 16.68], [-15.551, 8.067, 16.676], [-6.195, 7.156, 16.706], [-3.647, 4.238, 16.472], [-8.61, 5.063, 16.683], [-13.198, 7.089, 16.591], [-10.814, 3.548, 16.731], [-15.489, 5.522, 16.668], [-7.306, 6.164, 18.534], [-4.851, 8.109, 18.485], [-9.674, 4.495, 18.629], [-14.373, 6.282, 18.574], [-12.046, 7.888, 18.574], [-16.763, 4.584, 18.556], [-4.829, 5.571, 18.458], [-16.775, 7.113, 18.59], [-7.327, 3.615, 18.54], [-12.056, 5.316, 18.558], [-9.63, 7.076, 18.603], [-14.364, 3.71, 18.58], [-6.078, 4.533, 20.534], [-3.702, 6.24, 20.534], [-8.454, 7.946, 20.534], [-13.206, 4.533, 20.534], [-10.83, 6.24, 20.534], [-15.582, 7.946, 20.534], [-6.078, 7.093, 20.534], [-3.702, 3.679, 20.534], [-8.454, 5.386, 20.534], [-13.206, 7.093, 20.534], [-10.83, 3.679, 20.534], [-15.582, 5.386, 20.534], [-7.266, 6.24, 22.555], [-4.89, 7.946, 22.555], [-9.642, 4.533, 22.555], [-14.394, 6.24, 22.555], [-12.018, 7.946, 22.555], [-16.77, 4.533, 22.555], [-4.89, 5.386, 22.555], [-16.77, 7.093, 22.555], [-7.266, 3.679, 22.555], [-12.018, 5.386, 22.555], [-9.642, 7.093, 22.555], [-14.394, 3.679, 22.555]]}, "run_times": ["search of a film's placings with PET-MAD (138 atoms): 117 s on 16 vCPUs (AMD EPYC).", "r²SCAN+rVV10 relaxation of a slab, 5 runs (48 to 138 atoms): 49 to 229 s each on 16 vCPUs (AMD EPYC, Intel Xeon).", "r²SCAN+rVV10 levels of a slab (138 atoms): 66 s on 16 vCPUs (AMD EPYC)."]}